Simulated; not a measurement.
{"formula": "K4Mg3F10", "space_group": "I4/mmm", "property": "relaxed structure and formation energy", "method": {"name": "r²SCAN", "program": "dft", "known_error": "On oxides and halides in our tests, it missed measured formation enthalpies by 0.07 eV per atom and volumes by 1% on average. Its competing phases and elements may have used any of our builds. Put on one zero, their energies agreed within 0.13 meV per atom in nine of ten, but about one magnetic run in fifty ended in another state."}, "notes": ["A learned potential took the relaxation's first steps, and DFT finished it. No distortion of lower symmetry was looked for, except any that an order of spins or orbitals brings, so the crystal may be unstable against one.", "The hull is built from a list of measured and predicted phases of these elements, in the same method. Most of those were relaxed by a learned potential and then loosely by DFT, which in a few left the potential's cell as it was.", "A label such as K1 counts that element's sites, in the structure's order.", "The formation energy is relative to bcc K, hcp Mg and F₂ molecules.", "Our list of phases has no other structure of this formula, so none was compared.", "The gap of a halide in r²SCAN is typically 25 to 35% too narrow, by our tests."], "values": {"formation_energy_eV_per_atom": -3.503, "energy_above_hull_meV_per_atom": 0, "cohesive_energy_eV_per_atom": 4.52, "band_gap_eV": 7.74, "gap_is_direct": false, "least_direct_gap_eV": 7.94, "density_g_per_cm3": 3.04, "volume_Å3_per_atom": 13.48, "magnetic_order": "none", "dimensions_of_bonding": 3, "is_polar": false, "nearest_neighbours_Å": {"Mg–F": 1.99, "K–F": 2.62}, "neighbours": {"K1": "9 F (1 at 2.62, 4 at 2.77 and 4 at 2.81 Å)", "K2": "12 F at 2.81 Å [KF₁₂ cuboctahedron]", "Mg1 and Mg2": "6 F at 1.99 to 2.00 Å [MgF₆ octahedron]", "F1, F2 and F4": "2 Mg at 1.99 to 2.00 Å (179 to 180° apart) and 4 K at 2.77 to 2.81 Å", "F3": "1 Mg at 1.99 Å and 5 K (1 at 2.62 and 4 at 2.81 Å)"}, "shortest_distances_of_other_pairs_Å": {"K–Mg": 3.4, "K–K": 3.9, "Mg–Mg": 3.97}, "lowest_mixture_of_other_formulas": [{"formula": "K3Mg2F7", "space_group": "I4/mmm", "share_of_atoms": 0.706, "formation_energy_eV_per_atom": -3.473, "structure_is_by_analogy": true}, {"formula": "KMgF3", "space_group": "Pm-3m", "share_of_atoms": 0.294, "formation_energy_eV_per_atom": -3.577, "structure_is_from": "the Materials Project"}], "energy_above_that_mixture_meV_per_atom": 0}, "structure": {"cell": {"a": 3.974, "c": 29.021}, "sites": [["K", "4e", 0, 0, 0.2965], ["K", "4e", 0, 0, 0.4316], ["Mg", "2a", 0, 0, 0], ["Mg", "4e", 0, 0, 0.1376], ["F", "4c", 0, 0.5, 0], ["F", "4e", 0, 0, 0.0687], ["F", "4e", 0, 0, 0.2061], ["F", "8g", 0, 0.5, 0.137]], "relaxed_in": "r²SCAN", "before_relaxation": {"source": "a calculated one from the Alexandria database", "space_group": "I4/mmm", "cell": {"a": 4.045, "c": 29.475}, "sites": [["K", "4e", 0, 0, 0.2961], ["K", "4e", 0, 0, 0.4313], ["Mg", "2a", 0, 0, 0], ["Mg", "4e", 0, 0, 0.1381], ["F", "4c", 0, 0.5, 0], ["F", "4e", 0, 0, 0.0688], ["F", "4e", 0, 0, 0.2062], ["F", "8g", 0, 0.5, 0.1372]]}}, "notes_on_the_results": {"notes": ["Through its 6 F, Mg1 shares corners with 6 Mg (Mg–F–Mg 180°). Through its 6 F, Mg2 shares corners with 5 Mg (Mg–F–Mg 179 to 180°). That count leaves out K.", "The relaxed crystal is itself among the listed phases, one from Alexandria.", "No moments survive from a start with parallel spins.", "The band gap is indirect, from the zone-boundary point k = (0.5, 0.5, 0) to Γ. The least direct gap lies at Γ. Here k is in the reciprocal axes of the conventional cell."]}, "run_times": {"relaxation_and_ground_state": ["The learned potential PET-MAD, first guess at the structure, which DFT may not use (17 atoms): 12 s on 4 vCPUs (AMD EPYC).", "r²SCAN single point, 2 runs (17 atoms): 7 s (49 k-points, spin-polarised) and 15 s (200 k-points) on 4 vCPUs.", "r²SCAN relaxation (17 atoms, 49 k-points, 5 steps): 6 s on 4 vCPUs (AMD EPYC).", "r²SCAN single point with band energies, 2 runs (17 atoms, 49 k-points): 8 s (bands at 7 k-points) and 10 s (bands at 44 k-points) on 4 vCPUs.", "Together these used 3.9 vCPU-minutes."]}}